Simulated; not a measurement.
{"step": "MoBr4* → MoBr3* + Br*", "covered_by": "H*, 12 in the cell, or 10.7 a nm²", "face": "Mo(110)", "about": "Part of a network of reactions for the thermal atomic layer deposition of Mo on itself. The slab was cut from the crystal at rev-vdW-DF2's lattice (a = 3.149 Å), and is 6.7 Å thick, with its lowest 50% of atoms held. In rev-vdW-DF2's tests of this slab with Cl, CO and an adatom, a finer k-mesh than the energies' moved an energy of adsorption by up to 0.03 eV (1.5%), a wider cell (where the site was the same) by 0.02 eV (0.8%), and more held layers by 0.02 eV (0.9%), where the percentages are of those energies' mean size. ", "method": "Plane-wave PAW DFT in our DFT code. rev-vdW-DF2 made the structures and vibrations, from starts that learned potentials proposed, and r²SCAN+rVV10, optB88-vdW and RPBE are single points on those structures. optB88-vdW is close kin to rev-vdW-DF2, so their agreement shows little. RPBE has no dispersion, so it binds large fragments too weakly, to the slab and to each other. A star marks what is adsorbed. Energies are electronic, with no zero-point energy unless they say so. PET-MAD ran with D3 dispersion. The slab is Mo64, with its lowest 32 atoms held, in a cell of 1.12 nm² by 25 Å, with a dipole correction. Its k-mesh is 2×2 shifted for structures and 3×3 for energies, which are extrapolated from a Gaussian smearing of 0.2 eV. Each energy had a search for lower electronic states. rev-vdW-DF2's also tested for a magnet, and the other methods have spin only where it found one. In a bond or a structure the slab's atoms are marked (s) and the layer's (l), and z is from the slab's highest atom under the layer alone. Atoms count as bonded within 1.22 times the sum of their covalent radii plus 0.1 Å, and hollows of different stacking aren't told apart. Wavenumbers are with the slab held still, so by the reduced mass the stretch of a bond to one of its atoms is too low, by up to about half where that atom is much the lighter. The layer is held still too, so the stretch of a heavy atom's bond to one of its light atoms can be several times too low. The layer's copies are spectators, and whatever the equation names is added to them. Every structure has that same count, which stay whole on the slab but are arranged anew, and its energy is taken against the layer alone, as its own search arranged it, which needn't be the lowest way. What is added can squeeze the spectators into the rest of a small cell, which can cost more than on a wide face at this coverage. Only a metal atom that is added, bare or in a complex, may bond to spectators, and not if one of its ligands is their like. Any other bond to one counts as another species, and so as another step. Whether such a layer would form, or last at a process's temperature, isn't tested here. Each reactant and product is at its lowest found, in a cell of its own with the whole layer. But MoBr4* was sought by landing the free molecule, so a lower form may lie behind a barrier. A path may pass through such a form, and the values still count from the given one.", "the_layer_alone_in_rev-vdW-DF2": {"copies_by_their_bonds": {"H to 3 Mo": 12}}, "search": "The learned potential PET-MAD began 18 scans and 40 guesses with the bonds half made, tried tops in 64 further arrangements of the spectators, and refined the lowest. DFT tried 3 of its lowest paths, and a lower one may exist. Moves between sites, of the spectators too, are taken to be faster than the step.", "known_errors": ["Against 15 barriers of small molecules on Ru, Rh, Ir and NiAl, derived from measurements (three are those of functionals that match molecular beams, one of them RPBE), the mean absolute error was 0.41 eV (46% of the mean size) in rev-vdW-DF2, 0.50 (55%) in r²SCAN+rVV10, 0.35 (39%) in optB88-vdW and 0.16 (18%) in RPBE. On average rev-vdW-DF2 put the 7 from the gas 0.56 eV (77%) too low, the 5 splittings on the surface 0.29 eV (31%) too low and the 3 recombinations 0.28 eV (22%) too high. In rev-vdW-DF2, 29 differences between them of over 0.2 eV (0.87 on average) were 58% off, and 86% had the right sign. So rev-vdW-DF2 missed our pass mark (0.2 eV and 25%, with differences under 50% off and 85% right in sign). RPBE met it. Trends between faces are barely tested. No measured case had a halogen, a precursor or a large ligand, or was on Mo or a silicide.", "In all 26 whole reactions that were checked against tabulated enthalpies (of metal halides, carbonyls and RuO₄), all four methods put the way from the gaseous precursor to the film too far uphill, by a mean 1.6 to 1.9 eV a molecule (47% to 57% of the mean size). Their spread doesn't show this error, and how it's shared among the steps is unknown.", "That check is of clean faces. Among spectators only two values were checked, water's binding among O on Ru and CO's barrier to burning among O on Rh (with 0.44 of a layer, against the measured 0.5), and the mean absolute error was 0.18 eV (20% of the mean size) in rev-vdW-DF2, 0.33 (37%) in r²SCAN+rVV10, 0.18 (21%) in optB88-vdW and 0.27 (30%) in RPBE. These are too few for a pass.", "A lower arrangement may exist. A fragment that is no step's reactant has seldom had such a start.", "Of 161 random states and tops on covered faces, a search twice as long from another seed found one lower by over 0.1 eV for 29 (18%), by 1.12 eV at most, and only a higher one for 25. It found one for 1 of the 2 that had none.", "In 14 random cases with no spin in the narrower cells, VASP's r²SCAN+rVV10 gave the saddles' heights over their two ends within 0.008 eV of this program's on average (1.0% of their mean size), and 0.04 eV at worst."], "outcome": "The top is a saddle that was converged on DFT's forces, with a negative curvature along its mode. DFT relaxations from its two sides gave the structures before and after it. Those could stop at 0.05 eV/Å, so either may be a shelf and no true minimum.", "top_above_the_reactants_eV": {"covered": {"rev-vdW-DF2": 0.64, "r²SCAN+rVV10": 0.74, "optB88-vdW": 0.63, "RPBE": 0.56, "range": "0.18 eV, 28% of their mean size (0.11 eV without RPBE)"}}, "top_above_the_free_molecule_eV": {"covered": {"rev-vdW-DF2": -4.37, "r²SCAN+rVV10": -4.41, "optB88-vdW": -4.21, "RPBE": -2.16, "range": "2.25 eV, 59% of their mean size (0.20 eV without RPBE)", "signs": "agree"}}, "rates": {"about": "By transition-state theory, at kT/h over the highest in free energy of the top and the two sides, with no tunnelling, diffusion or count of equivalent paths. Where two fragments meet, a constant is per site, and is to be multiplied by both coverages. The adsorbate's atoms vibrate harmonically on a rigid slab, with imaginary modes and those under 50 cm⁻¹ raised to that, which understates the entropy of what is loosely bound. They leave out the layer's own vibrations and the entropy of its arrangements. The products apart have no energy here, so no rise to them is counted.", "°C": [200, 300, 400], "forward": {"rev-vdW-DF2_zero_point_change_to_the_top_eV": 0.0, "rev-vdW-DF2_prefactor_over_the_top_at_300_°C_per_s": "1.8e+12", "log10_rate_constant_per_s": {"rev-vdW-DF2": [5.5, 6.7, 7.5], "r²SCAN+rVV10": [4.4, 5.8, 6.7], "optB88-vdW": [5.5, 6.7, 7.6], "RPBE": [6.3, 7.3, 8.1], "range": [1.9, 1.5, 1.4], "range_without_RPBE": [1.1, 0.9, 0.9]}}, "from_the_gas": {"about": "Of an ideal gas that is trapped at every collision, and then either leaves or takes this step, on 15 sites a nm². It assumes a free way to where the path begins, which may be a ready hole in the layer, so the real chance may be orders of magnitude lower.", "collisions_per_site_and_s_at_10_Pa": [4000.0, 3600.0, 3300.0], "log10_chance_per_collision_if_the_way_in_is_free": {"rev-vdW-DF2": [0.0, 0.0, 0.0], "r²SCAN+rVV10": [0.0, 0.0, 0.0], "optB88-vdW": [0.0, 0.0, 0.0], "RPBE": [0.0, 0.0, 0.0], "range": [0.0, 0.0, 0.0], "range_without_RPBE": [0.0, 0.0, 0.0]}}}, "in_rev-vdW-DF2": {"apart": {"MoBr4*": "Mo to 4 Mo; Br to 3 Mo (×2); Br to 2 Mo"}, "along_the_path": {"before": {"eV_against_the_top_on_the_structures_mesh": -0.65, "parting_Mo1–Br5_Å": 2.83, "bonded": "Mo to 4 Mo; Br to 3 Mo (×2); Br to 2 Mo"}, "top": {"eV_against_the_top_on_the_structures_mesh": 0.0, "parting_Mo1–Br5_Å": 4.09, "bonded": "Mo to 4 Mo; Br to 1 Mo; Br to 2 Mo; Br to 3 Mo"}, "after": {"eV_against_the_top_on_the_structures_mesh": -0.2, "parting_Mo1–Br5_Å": 4.69, "bonded": "Mo to 4 Mo; Br to 1 Mo; Br to 3 Mo (×2)"}}, "at_the_top": {"bonds_to_the_slab_Å": {"Mo1–Mo(s)": [2.41, 2.69, 2.8, 3.32], "Br3–Mo(s)": [2.75], "Br4–Mo(s)": [2.69, 2.75], "Br5–Mo(s)": [2.59, 2.7, 2.71]}, "own_bonds_Å": {"Mo1–Br2": 2.5, "Mo1–Br3": 2.56, "Mo1–Br4": 2.65}, "bader_charge_e": -1.06, "bader_charges_e": {"Mo1": 0.69, "Br2": -0.48, "Br3": -0.43, "Br4": -0.42, "Br5": -0.41}, "work_function_eV": {"the_layer_alone": 4.84, "with_it": 5.25}, "wavenumbers_cm-1": "64i 31 51 56 73 95 99 117 119 137 143 158 175 204 244", "to_the_nearest_spectators_Å": ["Br4–H(l) 2.68", "Br3–H(l) 2.79", "Br5–H(l) 2.82"], "structure_Å": "Mo1 0.00 0.00 1.97; Br2 0.92 -0.93 4.10; Br3 0.34 2.42 2.74; Br4 -2.04 -1.65 2.38; Br5 1.72 -3.71 2.12; Mo(s) -0.72 -1.91 0.05; Mo(s) -1.66 0.60 -0.06; Mo(s) 1.93 -1.94 0.09; Mo(s) 1.14 0.61 -0.07; Mo(s) 0.18 3.16 0.09; Mo(s) -3.45 -1.91 0.03; Mo(s) 0.20 -4.50 0.02; Mo(s) 2.95 -4.54 0.00; H(l) -1.17 -3.80 1.06; H(l) 1.68 4.16 1.02; H(l) 2.45 -6.19 1.01"}}, "notes": ["The clean face's top is no saddle."], "doubts": ["The barrier to getting through the layer from the gas has no estimate here, and may be what limits this step.", "Some of these results are doubtful; see the notes after them."], "notes_on_the_results": {"doubts": ["On PET-MAD 12 of 56 starts of MoBr4* broke up, so it may split where it reaches the slab, as most of those starts put it in a ready hole in the layer. Its state is only the lowest that stayed whole.", "In rev-vdW-DF2 4 of 6 starts of MoBr4* on the clean face didn't stay as they were. The lowest of those became Mo* + 4 Br*, 1.16 eV below the given state, which may be short-lived.", "On PET-MAD 110 of 112 starts of MoBr4* on the clean face broke up, so it may split as it lands. Its state is only the lowest that stayed whole."]}, "run_times": ["a search for a fragment's layers with the learned potential PET-MAD (90 atoms): 822 s on 16 vCPUs (AMD EPYC).", "anneals by molecular dynamics, and relaxations with a learned potential, and not DFT (76 atoms): 95 s on one shared H100.", "relaxations with a learned potential, and not DFT (76 atoms): 1 s on one shared H100.", "rev-vdW-DF2 relaxation of a slab in our DFT code, 4 runs (76 atoms): 32 to 35 s each on 16 vCPUs (AMD EPYC).", "rev-vdW-DF2 single point on a slab in our DFT code, with a search for lower electronic states, 4 runs (76 to 81 atoms): 19 to 372 s each on 16 vCPUs (AMD EPYC).", "a search for a fragment's poses with the learned potential PET-MAD (69 atoms): 486 s on 16 vCPUs (AMD EPYC).", "a search for a step's saddles with the learned potential PET-MAD, 2 runs (69 to 81 atoms): 613 to 1,795 s each on 16 vCPUs (AMD EPYC, Intel Xeon).", "a search for a fragment's poses among spectators with the learned potential PET-MAD (81 atoms): 760 s on 16 vCPUs (Intel Xeon).", "rev-vdW-DF2 search for a saddle and its ends in our DFT code, with the learned potential PET-MAD choosing the steps (81 atoms): 1,912 s on 16 vCPUs (AMD EPYC).", "r²SCAN+rVV10 single point on a slab in our DFT code, with a search for lower electronic states, 2 runs (76 to 81 atoms): 164 to 179 s each on 16 vCPUs (AMD EPYC).", "optB88-vdW single point on a slab in our DFT code, with a search for lower electronic states, 2 runs (76 to 81 atoms): 36 to 50 s each on 16 vCPUs (AMD EPYC).", "RPBE single point on a slab in our DFT code, with a search for lower electronic states, 2 runs (76 to 81 atoms): 33 to 41 s each on 16 vCPUs (AMD EPYC).", "rev-vdW-DF2 force constants of an adsorbate by finite differences in our DFT code (81 atoms): 453 s on 16 vCPUs (AMD EPYC)."]}